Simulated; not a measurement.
{"formula": "Cs2Sn2O3", "space_group": "I2_13", "property": "band gap", "method": {"name": "HSE06, without phonons or spin–orbit coupling, but for the values that name the coupling", "program": "dft", "known_error": "In our tests on 31 oxides and halides of Zn, Cd, Ga, In, Ge, Sn or Sb, HSE06's gap was nearly always narrower than the measured one, by 0.55 eV on average."}, "notes": ["HSE06's band edges were sought on its k-mesh, at points where the ground state's bands lie at or near their edges, and where its own levels pointed to a narrower gap. So a place that symmetry doesn't fix is usually taken from those bands, and is only rough.", "The change that spin–orbit coupling makes to the gap is from HSE06 made self-consistent with it.", "Coordinates of k are in the reciprocal axes of the conventional cell."], "structure": {"cell": {"a": 8.91}, "sites": [["Cs", "8a", 0.2559, 0.2559, 0.2559], ["Sn", "8a", 0.021, 0.021, 0.021], ["O", "12b", 0.0111, 0, 0.25]], "relaxed_in": "r²SCAN+rVV10", "starting_structure": "a calculated one from the Alexandria database"}, "values": {"band_gap_eV": 2.14, "gap_type": "indirect, but nearly direct", "valence_top_at": "H", "conduction_bottom_at": "near k = (0.89, 0, 0)", "least_direct_gap_eV": 2.16, "least_direct_gap_at": "near k = (0.97, 0.01, 0)", "band_gap_with_spin_orbit_eV": 2.05, "gap_type_with_spin_orbit": "direct, or nearly so", "least_direct_gap_with_spin_orbit_eV": 2.05}, "ground_state": {"method": "r²SCAN+rVV10", "program": "dft", "energy_above_hull_meV_per_atom": 0, "band_gap_eV": 1.69, "band_gap_with_spin_orbit_eV": 1.6, "magnetic_order": "none"}, "notes_on_the_results": {"notes": ["At their nearest, the two edges' k-points lie 0.08 Å⁻¹ apart."]}, "run_times": {"this_property": ["HSE06 single point with band energies (14 atoms, 3×3×3 k-mesh, bands at 3 k-points): 23 s on 16 vCPUs (Intel Xeon).", "HSE06+SOC single point with band energies (14 atoms, 3×3×3 k-mesh, bands at 3 k-points): 4.9 min on 32 vCPUs (Intel Xeon).", "Together these used 2.7 vCPU-hours."]}}